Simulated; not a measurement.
{"formula": "Y2RuGa4Ge2", "space_group": "I4/mmm", "property": "plasma frequency and Fermi velocity", "method": {"name": "r²SCAN", "program": "The DFT code and BoltzTraP2 26.3.1", "known_error": "In our tests on 28 metals, its plasma frequencies missed the measured ones by 13% in the median and were mostly too high, most of all in the magnets Fe and FeSn, at 1.7 and 2.6 times the measured."}, "notes": ["BoltzTraP2 interpolated the bands from 741 irreducible k-points. The sums over the Fermi surface are at 300 K, without spin–orbit coupling. The plasma frequency is Drude's, unscreened. All electrons are taken to have one mean free path λ, which isn't calculated. Correlations that make electrons heavier are left out."], "values": {"plasma_frequency_eV": 3.7, "rms_fermi_velocity_1e5_m_per_s": 5.17, "resistivity_times_mean_free_path_1e-16_ohm_m2": 19.1, "lowest_plasma_frequency_eV": 3.08, "highest_plasma_frequency_eV": 3.97, "resistivity_times_mean_free_path_along_best_axis_1e-16_ohm_m2": 16.7, "resistivity_times_mean_free_path_along_worst_axis_1e-16_ohm_m2": 27.1}, "structure": {"cell": {"a": 4.217, "c": 19.625}, "sites": [["Y", "4e", 0, 0, 0.1798], ["Ru", "2a", 0, 0, 0], ["Ga", "8g", 0, 0.5, 0.0685], ["Ge", "4e", 0, 0, 0.3305]], "relaxed_in": "r²SCAN", "starting_structure": "a calculated one, made by putting other elements into a structure from the Materials Project or the Crystallography Open Database and relaxing it with the learned potential PET-OMat"}, "ground_state": {"method": "r²SCAN", "program": "dft", "energy_above_hull_meV_per_atom": 13, "magnetic_order": "none"}, "notes_on_the_results": {"notes": ["The plasma frequency is 3.97 eV in the ab plane and 3.08 along c, with a root mean square of 3.70. On their own k-mesh, these sums have 0.38 states per eV and atom at the Fermi level.", "The resistivity times λ is 16.7 × 10⁻¹⁶ Ω m² in the ab plane and 27.1 along c, with a harmonic mean of 19.1."]}, "run_times": {"this_property": ["r²SCAN single point with band energies, 2 runs (9 atoms, 256 k-points): 18 s (bands at 60 k-points) and 24 s (bands at 119 k-points) on 4 vCPUs (AMD EPYC).", "r²SCAN single point with band energies, 5 runs (9 atoms, 256 k-points): from 10 s to 21 s (both of those: bands at 320 k-points) on 16 vCPUs, summing to 84 s.", "BoltzTraP2, band interpolation and Boltzmann transport, 4 runs (9 atoms, 5 bands): from 4 s (60 irreducible k-points) to 8 s (741 irreducible k-points) on 4 vCPUs (AMD EPYC), summing to 20 s.", "Together these used 27 vCPU-minutes."]}}